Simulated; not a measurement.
{"formula": "BaTbPuO6", "space_group": "P-31c", "property": "refractive index and optical absorption", "method": {"name": "r²SCAN by independent particles, moved to HSE06's gap, without excitons, local fields, phonons or spin–orbit coupling", "program": "our DFT code", "known_error": "We have no test on magnets or with 4f electrons held in the core, and in our tests on 54 other crystals with direct gaps over 1.2 eV, it missed the refractive index measured below the gap by 3% on average."}, "notes": ["Spin–orbit coupling, which is left out, splits a partly filled f shell, and may change the gap and this spectrum markedly.", "The onsets share the error of HSE06's gap. We have no test on such magnets, and in our tests on four magnetic dioxides of actinides HSE06 missed the measured gap by 0.3 eV on average.", "The remaining notes are on the crystal's structure and ground state.", "Tb is calculated as trivalent, with its 4f electrons held in the core, so their moment and levels are left out. Its PAW file is pslibrary's, regenerated with an added f projector that was set by agreement with VASP.", "A partly filled 5f shell has several states in r²SCAN, and a calculation can end in one that is up to 0.1 eV per atom above the lowest, with another gap and another ranking of the magnetic orders.", "r²SCAN puts the filled 5f levels of plutonium too high and the empty ones too low, so the real gap may be much wider than r²SCAN's, as it was by 1.5 to 2 eV in our tests of three dioxides.", "With spin–orbit coupling a gap in r²SCAN is usually too narrow, so it needn't be nearer the real one than the gap without.", "The ground state's values with spin–orbit coupling are our DFT code's without it, plus the changes that VASP finds in r²SCAN, since our DFT code can't add it with our PAW files that hold 4f electrons in the core.", "r²SCAN can choose the wrong magnetic order, or give one to a crystal that really has none."], "caution": "The crystal's structure or ground state is in some doubt; see the notes after the results.", "structure": {"cell": {"a": 5.823, "c": 10.841}, "sites": [["Ba", "2b", 0, 0, 0], ["Tb", "2c", "1/3", "2/3", 0.25], ["Pu", "2d", "2/3", "1/3", 0.25], ["O", "12i", 0.0347, 0.3917, 0.6488]], "relaxed_in": "r²SCAN", "starting_structure": "a calculated one from the Alexandria database"}, "values": {"refractive_index_at_long_wavelengths": 2.03, "electronic_permittivity": 4.14, "refractive_index_at_589_nm": 2.12, "refractive_index_at_589_nm_by_polarisation": {"across c": 2.18, "along c": 2.01}, "birefringence_at_long_wavelengths": 0.139, "birefringence_at_589_nm": 0.161, "abbe_number": 14, "onset_of_direct_absorption_at_1_per_μm_eV": 3.32, "onset_above_band_gap_eV": 0.09, "onset_of_direct_absorption_at_10_per_μm_eV": 3.66, "direct_absorption_at_589_nm_per_μm": 0, "efficiency_of_an_ideal_solar_cell_0.5_μm_thick_by_direct_absorption_percent": 2.1}, "ground_state": {"method": "r²SCAN", "program": "our DFT code", "energy_above_hull_meV_per_atom": 65, "magnetic_order_without_4f_moments": "ferromagnetic", "kind_of_order_is_decided_in_this_method": false}, "notes_on_the_results": {"notes": ["Every transition is moved up by 1.18 eV, which makes the least direct gap 3.28 eV, as in HSE06. The band gap in HSE06 is 3.23 eV, and without phonons nothing is absorbed between the two.", "The transition across r²SCAN's least direct gap, at Γ, is weak: its Kane energy 2|p|²/m is 0.12 eV, as a mean over polarisations (0.02 across c and 0.33 along c). That is summed over the 3 transitions within about 0.03 eV of the lowest. The first transition at that point whose mean Kane energy is 1 eV or more lies 0.93 eV higher.", "Some polarisation reaches 1 per μm at 3.29 eV, and at 3.40 eV all of them do, a spread of 0.10 eV. By axis, it is first reached at 3.40 eV across c and 3.29 eV along c.", "Up to 10 eV, the mean ε₂, smoothed by 0.1 eV, has peaks of 3.6 at 4.2 eV, 4.6 at 6.3 eV, 4.6 at 7.0 eV and 3.1 at 8.3 eV.", "In a magnet one shift for all transitions is crude, and those within an ion's own shell, which colour many such crystals, are missing. With Pu, spin–orbit coupling could lower the edge by anything from almost nothing to about 1.2 eV, and no value from this spectrum is corrected for that. If p, d or f levels of Pu form a band edge, spin–orbit coupling mixes them, which can brighten a weak or forbidden transition, though not one that parity forbids, and can shrink the spread between polarisations. The 4f electrons of Tb are held in the core, so every transition from or to them is missing, and the real crystal can absorb light below these onsets. r²SCAN misplaces the f levels of Pu, so the transitions from or to them are unreliable.", "The remaining notes are on the crystal's structure and ground state.", "Tb's filled 4f level can really lie above the anions' bands, and narrow the gap greatly. Tb is really tetravalent in oxides such as Na₂TbO₃, but is held trivalent here. By this crystal's formula, its anions need more than three electrons from each Tb, so it may really hold Tb⁴⁺, with another gap, a smaller volume and a lower energy.", "The ground state's moments on plutonium are the spins alone, without the orbital moments that spin–orbit coupling brings. The real moments on plutonium, and their order, may be quite different, or they may vanish.", "The magnetic order is undecided, since the lowest states are too close to rank with confidence.", "The gap depends on the order: in r²SCAN and on the same k-points, another state, with opposed spins and no net moment, has a gap that is 0.08 eV wider.", "The ground state's band edges weren't searched for again with spin–orbit coupling, so its gap with that may be too wide."]}, "run_times": {"this_property": ["Our DFT code, HSE06 single point, 2 runs (18 atoms, 32 k-points, spin-polarised): 66 to 81 s each on 16 vCPUs (AMD EPYC).", "Our DFT code, PBEsol+U single point, 2 runs (18 atoms, 12 k-points, spin-polarised): 8 s each on 4 vCPUs (AMD EPYC).", "Our DFT code, PBEsol+U search for the lowest filling of the orbitals (18 atoms, 12 k-points, spin-polarised, light settings): 68 s on 4 vCPUs (AMD EPYC).", "Our DFT code, r²SCAN single point with independent-particle optics, 2 runs (18 atoms, 150 k-points, spin-polarised): 33 s (1 k-point for the optics, 72 empty bands) and 8.5 min (108 empty bands, k·p interpolation between the k-points) on 16 vCPUs (Intel Xeon).", "Together these used 3.2 vCPU-hours."]}}